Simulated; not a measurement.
{"formula": "MgGa4O7", "space_group": "C2/c", "property": "point defect", "of": {"defect": "Mg on Ga's site", "site": ["Ga", "8f", 0.1212, 0.4359, 0.7133]}, "method": {"name": "HSE06 supercell at one k-point, with the atoms held where r²SCAN left them after a search in PBEsol, and corrected for its size", "program": "VASP 6.6.1, with our DFT code for the band gap and the permittivities, and pydefect 0.10.1 for the correction", "known_error": "This sort of defect wasn't checked systematically, but donors' levels deeper than 0.1 eV were 0.3 eV from measured ones on average, and anion vacancies' 0.5 eV; it binds localised holes less deeply than our study in r²SCAN, by up to 2 eV in the widest gaps."}, "notes": ["Charges from +1 to −1 were calculated, in a supercell of 96 atoms whose images lie 10.4 Å apart. There, at one mean-value k-point, away from Γ, VASP relaxed eleven defect structures with PBEsol, and then, with r²SCAN, the best at each charge that the defect held. A relaxation stops, often at its first step in the second functional, once it is predicted to gain under 4 meV more in the first or 8 meV in the second, and that gain is counted. One that runs out of steps may have up to 50 meV left. The size correction (after Kumagai and Oba) uses a static permittivity of 6 to 26 by axis. Of two sites it is on the one that is lowest at a charge of −1, by 0.28 eV in PBEsol. Its other charges were started only there, and on another site its levels may differ.", "This Mg has no valence electron left to give once the defect's charge is −1, so at +1 the further holes are on the host's atoms. Only the nearest neighbours are listed, so longer bonds may be left out.", "The remaining notes are on the crystal's structure and ground state.", "The gap in r²SCAN is typically 20 to 30% too narrow, by our tests."], "caution": "Some of these results are doubtful; see the notes after them.", "structure": {"cell": {"a": 12.581, "b": 8.856, "c": 5.471, "beta": 104.97}, "sites": [["Mg", "4e", 0, 0.2194, 0.25], ["Ga", "8f", 0.1212, 0.4359, 0.7133], ["Ga", "8f", 0.1465, 0.0836, 0.8319], ["O", "4e", 0, 0.4541, 0.25], ["O", "8f", 0.1014, 0.2414, 0.6141], ["O", "8f", 0.1053, 0.0849, 0.1302], ["O", "8f", 0.1994, 0.4364, 0.0553]], "relaxed_in": "r²SCAN", "starting_structure": "a guess, made by putting other elements into another crystal's structure, and relaxing or resizing it with learned potentials"}, "values": {"host_band_gap_eV": 4.5, "stable_charges": [1, 0, -1], "transition_levels": [{"charges": "+1/0", "above_valence_band_eV": 0.9, "below_conduction_band_eV": 3.6}, {"charges": "0/-1", "above_valence_band_eV": 1.08, "below_conduction_band_eV": 3.43}]}, "ground_state": {"method": "r²SCAN", "program": "our DFT code", "energy_above_hull_meV_per_atom": 41, "magnetic_order": "none"}, "notes_on_the_results": {"notes": ["VASP then ran HSE06 on three of the defect's structures and on the perfect cell, with the atoms held. Those are the states that were stable in r²SCAN or might become so, and the hybrid hasn't tested any other charge. The valence-band top is the perfect cell's highest level, moved by r²SCAN's step from its k-point to the true top, and the gap of 4.5 eV is HSE06's by our DFT code.", "As the Fermi level rises through the gap, the defect's charge goes from +1 to 0, then −1. (+1/0) lies 0.90 eV above the valence-band top and 3.60 eV below the conduction-band bottom. (0/−1) lies 1.08 eV above the valence-band top and 3.43 eV below the conduction-band bottom.", "Counting from the valence-band top, the study from r²SCAN's energies, in the same gap, has (+1/0) unsettled at 0.04 eV; (0/−1) at 1.70 eV. That study's energy at a charge of 0 isn't plain r²SCAN's, whose self-interaction tends to spread a carrier. The trapped hole's energy is taken from its orbital, as calculated in the same structure without that carrier.", "At a charge of −1, it has 4 O at 1.88 to 1.96 Å, where Ga had 4 O at 1.80 to 1.88 Å. At a charge of 0, with one unpaired electron and 85% of the atoms' spin on one O, it has 4 O at 1.91 to 1.99 Å, where Ga had 4 O at 1.80 to 1.88 Å. At a charge of +1, it has 4 O at 1.87 to 2.01 Å, where Ga had 4 O at 1.80 to 1.88 Å (of which 1 O is now 2.31 Å away), and lies 0.5 Å off the site, and one O atom has moved 1.3 Å off its site, and two O have formed a bond of 1.51 Å.", "At a charge of +1, HSE06 leaves a force of 0.9 eV/Å, net of any in the perfect cell, on an atom, so that state might gain up to some tenths of an eV by relaxing. With self-interaction taken out, the study in r²SCAN traps a hole 1.70 eV from the valence-band top, at a charge of 0. Methods can differ by half an eV or more on such a carrier, even on one structure.", "The charge 0 is stable by only 0.09 eV, which is within this method's error, so it may not be stable at all. In the study in r²SCAN, the last hole at a charge of +1 is bound hardly more deeply, if at all, than one that traps itself in the perfect crystal, which gains 0.90 eV with its self-interaction avoided. So it may belong or pass to the host, and that charge may not be stable. HSE06 often makes so wide a gap too narrow, by a few tenths of an eV or, in the widest, by over 2 eV, so levels may lie further from one edge or both than is given, and one just inside the true gap may be missed."]}, "run_times": {"this_property": ["Our DFT code, r²SCAN single point (24 atoms, 36 k-points): 10 s on 4 vCPUs (Intel Xeon).", "Our DFT code, HSE06 single point with band energies (24 atoms, 30 k-points, bands at 2 k-points): 93 s on 16 vCPUs (Intel Xeon).", "Our DFT code, r²SCAN single point with band energies (24 atoms, 64 k-points, bands at 4 k-points): 21 s on 4 vCPUs (Intel Xeon).", "Our DFT code, r²SCAN DFPT Γ-point phonons, permittivity and Born charges with their ground state (24 atoms, 36 k-points, further k-points of its own for the field's response): 65 s on 16 vCPUs (AMD EPYC).", "pydefect, finite-size charge corrections, 19 runs: 2 to 6 s each on 4 vCPUs, summing to 69 s.", "Its runs, timed or not, include those on the perfect crystal, and the semilocal search for the defect's structures."]}}